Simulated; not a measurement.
{"material": "amorphous SiO₂/largely crystalline HfO₂ with an oxide layer of 75% Ca and 25% Ti", "family": "dipole layers between amorphous silica and largely crystalline hafnia", "design": {"dopant": "Ti", "codopant": "Ca", "share": 75}, "added_cations_1e14_per_cm2": {"Ca": 5.44, "Ti": 1.81}, "method": "Learned potentials made this structure. NEP89 quenched the two films, and PET-MAD relaxed them, and then, with every mass set to 25 u, melted the middle of the stack at 5000 K, held it at 3200 K for 4.5 ps, cooled it to 1400 K in 9 ps and then to 100 K, and relaxed it. r²SCAN at 500 eV (PAW, Γ point, dipole correction) then relaxed it for up to 12 steps, towards 0.12 eV/Å. Atoms tagged 0 stayed where the potentials put them, and those tagged 2 moved as one body. The undoped stacks' and crystalline oxides' values were calculated beforehand in the DFT code, with the same PAW files. A threshold shift is the vacuum step of a blank, which is the same stack with a layer of HfO₂, less this stack's.", "check_against_measurements": "This method missed its check: for six elements, differences between mean shifts were 0.32 V off, where 0.25 was allowed and predicting no change gives 0.44. That supports a large change's direction, and not its size. The other quantities are unchecked. No measured shift was compared for Ca. Measured with Ti alone, in other stacks: about +0.25 V for 1 nm of its oxide (Maeng et al., Applied Physics Letters 96, 082905, 2010).", "limits": "There is no silicon channel, gate metal or fixed charge, and the layer was put at the interface by hand. The potentials have no explicit long-range electrostatics. PET-MAD's energies favour large dipoles more than r²SCAN's do, so it probably exaggerates differences between layers. The slab's free faces can set its gap. The melt's height is fixed by an assumed volume for each oxide, which the added thickness mostly repeats.", "note": "This is one small glass. Its step scatters from glass to glass by 0.6 to 1.2 V, depending on the layer, so only the mean of many is a prediction. A state's shares are as the DFT code divides it among the atoms, and another division would give other shares.", "zero_of_the_shifts": "The blank only adds HfO₂ to HfO₂, which should shift nothing, yet its vacuum step lies 0.26 ± 0.05 V from that of the stack with no layer, for an unknown cause. So the zero of these shifts is unsure by about that much, and those from the blank were mostly more negative than the measured ones.", "threshold_shift_of_all_cells_V": {"mean": -0.563, "standard_error": 0.072, "cells": 128, "mean_from_the_stack_with_no_layer": -0.298}, "r2SCAN": {"vacuum_step_hafnia_less_silica_eV": -2.59, "slab_gap_eV": 2.391, "highest_filled_state_shares": {"O": 0.94, "Si": 0.04, "Hf": 0.0, "Ca": 0.02, "Ti": 0.0}, "lowest_empty_state_shares": {"O": 0.19, "Si": 0.0, "Hf": 0.04, "Ca": 0.0, "Ti": 0.76}, "threshold_shift_V": 0.915, "largest_force_left_eV_per_angstrom": 0.106, "dopants": {"Ca": {"effective_coordination_number": 4.71, "oxygen_bond_angstrom": 2.358, "share_of_its_oxygens_on_Si": 0.54, "share_of_its_oxygens_on_Hf": 0.58}, "Ti": {"effective_coordination_number": 4.87, "oxygen_bond_angstrom": 1.935, "share_of_its_oxygens_on_Si": 0.22, "share_of_its_oxygens_on_Hf": 0.56}}, "Si_O_Si_bridges": 39, "oxygens_on_one_Si": 18, "O_O_bonds": 0}, "structure_from_the_learned_potentials": {"cell_angstrom": [10.5, 10.5, 29.0], "elements": "O O O Si O O O Si Si Si O O O O Si O O O O O O O O O O Si Si O O O Si Si O Si O O Si O O O Si Si Si O Si O O Si O O O O O O O O Si O Si O O Si Si O Si O Si Si O Si O O O Hf O O Hf O O Hf O O O Hf O O Hf Hf Hf O O Hf Hf O O O Hf Hf O O O O O O O Hf O Hf Hf Hf O O O O O O O Hf O O Hf O O Hf O Hf O O O Hf Hf O Hf O O O O O O O O Hf Hf O O O O O Ca Ca Ti O Ca Ca O Ti O O Ca O Ca O", "tags": "100111011010110110000010100110101110001000001010011100100010110000110111221221111112122221112211212222122111121212221111221121111111212112222121111111111111111111", "positions_angstrom": [[8.499, 9.656, 12.237], [8.244, 7.063, 5.243], [1.873, 1.411, 7.062], [2.974, 5.287, 11.351], [3.417, 2.164, 13.852], [2.46, 6.308, 10.182], [1.326, 9.439, 7.331], [3.061, 8.043, 16.38], [9.684, 2.445, 9.664], [7.905, 9.722, 8.538], [6.711, 1.146, 11.846], [9.821, 8.393, 6.521], [1.734, 5.321, 12.383], [7.284, 4.502, 17.877], [4.308, 3.884, 6.451], [2.309, 0.899, 11.737], [5.781, 3.134, 10.197], [9.495, 9.501, 8.868], [7.973, 9.884, 5.328], [5.726, 4.216, 5.728], [7.394, 2.097, 5.595], [3.8, 10.243, 7.556], [0.763, 2.694, 13.136], [7.485, 3.846, 7.645], [7.617, 3.786, 11.941], [7.238, 3.66, 6.032], [0.405, 1.994, 6.812], [0.25, 1.495, 10.472], [7.381, 0.369, 17.261], [1.698, 5.361, 7.798], [5.53, 9.148, 13.931], [2.68, 9.256, 8.179], [3.34, 3.917, 10.539], [1.259, 0.197, 10.727], [8.208, 1.956, 10.057], [7.784, 0.582, 7.658], [1.443, 4.853, 6.268], [3.001, 4.612, 5.757], [1.836, 9.143, 15.991], [8.394, 4.509, 5.253], [8.338, 4.94, 8.502], [3.43, 1.327, 7.452], [1.965, 6.646, 8.737], [0.536, 7.417, 8.794], [7.081, 10.079, 11.547], [4.382, 4.26, 8.055], [9.53, 4.111, 9.61], [0.031, 8.687, 7.924], [7.431, 8.528, 7.5], [2.203, 9.957, 9.605], [5.929, 9.203, 12.335], [6.402, 7.96, 14.629], [0.649, 3.451, 6.175], [0.347, 5.81, 5.464], [7.09, 9.733, 9.944], [4.195, 2.248, 6.364], [9.213, 5.822, 5.779], [9.158, 5.789, 7.406], [7.069, 2.563, 11.068], [9.852, 1.128, 5.931], [4.262, 5.975, 12.048], [2.102, 1.671, 13.149], [8.248, 0.815, 6.104], [3.086, 7.684, 8.119], [8.273, 8.459, 6.084], [10.147, 2.132, 8.207], [9.792, 8.601, 12.182], [4.356, 3.324, 9.429], [3.798, 1.894, 8.924], [10.426, 2.677, 14.542], [0.418, 9.445, 11.33], [7.442, 5.756, 9.499], [9.198, 1.013, 21.481], [5.274, 9.849, 22.182], [4.424, 8.566, 17.168], [4.0, 2.707, 23.38], [5.474, 6.17, 21.869], [9.248, 6.35, 16.082], [5.047, 9.544, 19.832], [3.605, 4.155, 19.238], [1.814, 6.594, 20.169], [7.102, 7.742, 17.498], [8.583, 9.302, 15.38], [2.894, 7.732, 23.126], [9.523, 7.927, 21.002], [1.106, 4.383, 21.686], [5.368, 2.637, 21.839], [7.828, 0.97, 23.017], [0.436, 6.379, 21.669], [7.243, 2.645, 15.978], [4.99, 2.553, 19.671], [8.881, 0.672, 18.718], [2.654, 4.386, 22.989], [3.455, 9.687, 23.574], [9.014, 3.81, 21.227], [7.172, 6.95, 20.763], [0.035, 2.581, 21.946], [1.079, 9.521, 18.031], [6.073, 8.118, 22.671], [6.922, 5.957, 23.367], [3.86, 4.29, 21.344], [6.388, 4.355, 21.462], [4.622, 3.858, 17.483], [8.788, 9.491, 22.98], [1.199, 8.328, 22.216], [8.805, 3.954, 19.16], [5.966, 0.089, 14.641], [0.12, 9.956, 15.015], [6.028, 9.536, 18.127], [8.049, 7.592, 22.541], [9.5, 1.251, 14.532], [9.196, 2.64, 23.499], [3.268, 6.688, 15.596], [1.523, 2.716, 23.551], [1.624, 6.141, 23.43], [1.178, 0.724, 22.011], [7.628, 2.22, 19.11], [3.573, 0.85, 19.295], [7.805, 9.529, 19.364], [9.554, 5.819, 19.489], [10.285, 9.82, 21.418], [3.927, 7.76, 21.468], [2.467, 9.592, 19.544], [1.082, 2.651, 17.8], [6.211, 0.027, 23.757], [6.151, 2.625, 17.772], [2.236, 0.845, 17.644], [2.411, 2.457, 19.571], [10.061, 8.139, 18.086], [3.305, 7.676, 19.534], [7.669, 0.77, 15.33], [10.468, 10.237, 19.56], [7.96, 4.283, 22.864], [4.944, 0.808, 17.7], [6.491, 0.908, 21.453], [4.517, 6.093, 19.229], [10.191, 2.349, 19.293], [6.721, 2.722, 23.347], [9.352, 6.016, 22.877], [3.877, 0.91, 21.503], [4.079, 5.998, 23.388], [8.491, 7.532, 19.188], [2.753, 1.106, 23.15], [1.987, 4.406, 18.046], [1.528, 0.469, 14.143], [2.202, 7.638, 17.773], [10.169, 0.312, 17.09], [3.964, 9.004, 14.269], [9.968, 4.975, 11.98], [0.518, 6.053, 17.636], [8.354, 4.588, 16.029], [0.924, 2.618, 15.796], [2.78, 7.146, 13.425], [5.263, 5.939, 16.853], [0.055, 8.545, 13.661], [7.857, 7.537, 15.735], [9.383, 3.925, 14.567], [7.022, 5.655, 15.455], [3.556, 0.656, 15.428], [9.351, 7.117, 11.824], [6.482, 5.724, 11.422], [9.799, 3.992, 17.381]]}, "structure_after_r2SCAN": {"cell_angstrom": [10.5, 10.5, 29.0], "elements": "O O O Si O O O Si Si Si O O O O Si O O O O O O O O O O Si Si O O O Si Si O Si O O Si O O O Si Si Si O Si O O Si O O O O O O O O Si O Si O O Si Si O Si O Si Si O Si O O O Hf O O Hf O O Hf O O O Hf O O Hf Hf Hf O O Hf Hf O O O Hf Hf O O O O O O O Hf O Hf Hf Hf O O O O O O O Hf O O Hf O O Hf O Hf O O O Hf Hf O Hf O O O O O O O O Hf Hf O O O O O Ca Ca Ti O Ca Ca O Ti O O Ca O Ca O", "tags": "100111011010110110000010100110101110001000001010011100100010110000110111221221111112122221112211212222122111121212221111221121111111212112222121111111111111111111", "positions_angstrom": [[8.491, 9.694, 12.242], [8.244, 7.063, 5.243], [1.873, 1.411, 7.062], [2.969, 5.278, 11.343], [3.448, 2.157, 13.837], [2.444, 6.304, 10.188], [1.326, 9.439, 7.331], [3.062, 8.052, 16.358], [9.683, 2.453, 9.657], [7.905, 9.722, 8.538], [6.72, 1.175, 11.855], [9.821, 8.393, 6.521], [1.736, 5.316, 12.381], [7.298, 4.517, 17.843], [4.308, 3.884, 6.451], [2.335, 0.922, 11.705], [5.779, 3.153, 10.199], [9.495, 9.501, 8.868], [7.973, 9.884, 5.328], [5.726, 4.216, 5.728], [7.394, 2.097, 5.595], [3.8, 10.243, 7.556], [0.808, 2.704, 13.126], [7.485, 3.846, 7.645], [7.632, 3.809, 11.928], [7.238, 3.66, 6.032], [0.405, 1.994, 6.812], [0.248, 1.512, 10.478], [7.39, 0.414, 17.237], [1.698, 5.361, 7.798], [5.541, 9.156, 13.915], [2.68, 9.256, 8.179], [3.33, 3.911, 10.532], [1.262, 0.217, 10.718], [8.206, 1.975, 10.054], [7.784, 0.582, 7.658], [1.443, 4.853, 6.268], [3.001, 4.612, 5.757], [1.847, 9.155, 15.967], [8.394, 4.509, 5.253], [8.338, 4.94, 8.502], [3.43, 1.327, 7.452], [1.965, 6.646, 8.737], [0.536, 7.417, 8.794], [7.076, 10.11, 11.538], [4.382, 4.26, 8.055], [9.528, 4.12, 9.598], [0.031, 8.687, 7.924], [7.431, 8.528, 7.5], [2.198, 9.948, 9.611], [5.923, 9.234, 12.322], [6.405, 7.956, 14.602], [0.649, 3.451, 6.175], [0.347, 5.81, 5.464], [7.085, 9.75, 9.943], [4.195, 2.248, 6.364], [9.213, 5.822, 5.779], [9.158, 5.789, 7.406], [7.072, 2.588, 11.062], [9.852, 1.128, 5.931], [4.259, 5.972, 12.033], [2.136, 1.675, 13.122], [8.248, 0.815, 6.104], [3.086, 7.684, 8.119], [8.273, 8.459, 6.084], [10.147, 2.132, 8.207], [9.781, 8.637, 12.174], [4.355, 3.323, 9.423], [3.798, 1.894, 8.924], [10.468, 2.695, 14.522], [0.421, 9.48, 11.352], [7.452, 5.772, 9.492], [9.191, 1.02, 21.443], [5.268, 9.856, 22.144], [4.419, 8.576, 17.152], [3.994, 2.714, 23.342], [5.467, 6.177, 21.831], [9.244, 6.353, 16.105], [5.057, 9.544, 19.794], [3.622, 4.169, 19.194], [1.824, 6.605, 20.145], [7.108, 7.758, 17.462], [8.579, 9.326, 15.397], [2.887, 7.739, 23.088], [9.512, 7.939, 20.964], [1.099, 4.39, 21.648], [5.361, 2.644, 21.801], [7.821, 0.977, 22.98], [0.43, 6.386, 21.631], [7.266, 2.661, 15.948], [5.001, 2.564, 19.637], [8.888, 0.685, 18.699], [2.647, 4.392, 22.951], [3.448, 9.694, 23.536], [9.008, 3.823, 21.196], [7.166, 6.956, 20.723], [0.029, 2.588, 21.908], [1.09, 9.531, 18.015], [6.066, 8.125, 22.633], [6.916, 5.964, 23.329], [3.853, 4.297, 21.306], [6.382, 4.362, 21.424], [4.646, 3.86, 17.448], [8.781, 9.498, 22.942], [1.193, 8.334, 22.178], [8.809, 3.966, 19.131], [5.984, 0.084, 14.648], [0.138, 9.987, 14.995], [6.044, 9.553, 18.088], [8.042, 7.598, 22.503], [9.53, 1.279, 14.521], [9.19, 2.647, 23.461], [3.271, 6.694, 15.578], [1.516, 2.722, 23.514], [1.618, 6.148, 23.392], [1.171, 0.731, 21.973], [7.639, 2.238, 19.082], [3.577, 0.856, 19.259], [7.817, 9.542, 19.332], [9.555, 5.829, 19.455], [10.278, 9.827, 21.38], [3.921, 7.767, 21.43], [2.478, 9.593, 19.52], [1.089, 2.66, 17.787], [6.205, 0.034, 23.719], [6.17, 2.625, 17.738], [2.241, 0.847, 17.63], [2.424, 2.469, 19.537], [10.071, 8.152, 18.074], [3.321, 7.682, 19.494], [7.688, 0.791, 15.295], [10.481, 10.255, 19.533], [7.953, 4.29, 22.827], [4.954, 0.813, 17.671], [6.484, 0.915, 21.415], [4.528, 6.095, 19.191], [10.203, 2.368, 19.302], [6.715, 2.729, 23.31], [9.346, 6.023, 22.839], [3.871, 0.917, 21.466], [4.072, 6.005, 23.35], [8.489, 7.536, 19.147], [2.746, 1.113, 23.112], [2.003, 4.414, 18.011], [1.553, 0.462, 14.102], [2.198, 7.643, 17.744], [10.178, 0.336, 17.076], [3.977, 9.009, 14.256], [9.969, 5.03, 11.907], [0.53, 6.056, 17.607], [8.368, 4.588, 16.002], [0.964, 2.618, 15.778], [2.798, 7.138, 13.402], [5.268, 5.934, 16.767], [0.011, 8.566, 13.67], [7.878, 7.554, 15.706], [9.432, 3.946, 14.562], [7.053, 5.666, 15.406], [3.566, 0.653, 15.402], [9.338, 7.161, 11.798], [6.468, 5.713, 11.391], [9.818, 3.973, 17.363]]}, "run_times": ["melt and quench of 2 cells with the learned potential PET-MAD, 64 runs (162 atoms): 3,599 to 6,695 s each on 4 vCPUs (AMD EPYC, Intel Xeon).", "r²SCAN relaxation, 128 runs (162 atoms): 122 to 796 s each on 16 vCPUs (AMD EPYC, Intel Xeon).", "HSE06 single point, 4 runs (162 atoms): 448 to 781 s each on 16 vCPUs (AMD EPYC, Intel Xeon)."]}